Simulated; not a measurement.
{"series": "the O 1s line of O that is bonded to three Al and one Hf at an interface, from that of the amorphous Al₂O₃ there, by the stack", "what_changes": "the stack, and the atom's own place and strain", "about": "These values are gathered from the members' own records, and the series may have further members that aren't given here. A pair of members is compared in the methods that have both. The methods disagree on it if two put it in opposite orders, each by more than any stated margin, and it's otherwise too close to tell if one is within that margin. Signs are counted likewise. A percentage is null where the mean size is within the margin. Agreement between methods doesn't show that they're right.", "quantities": [{"quantity": "its shift, in eV", "methods_and_checks": [{"for": ["O140 in a stack of orthorhombic HfO₂(100) on amorphous Al₂O₃, 0.8 Å into the amorphous Al₂O₃ from interface 1"], "about": "XPS binding energies by ΔSCF in VASP 6.6.1, with plane waves to 420 eV and PAW potentials, in the screened hybrid HSE06, the meta-GGA r²SCAN and the GGA PBEsol, each self-consistent. A binding energy is the total energy with one core electron taken from one atom, less the ground state's, with the atoms held. The valence electrons relax about the hole. The hole is spherical and has no spin, and the other core electrons are frozen, so there are no multiplets, spin–orbit splittings, satellites or widths. The structures were relaxed beforehand in our DFT code's HSE06. The runs have the one k-point (¼, ¼, ¼). The electron leaves the cell, and the hole's periodic images are removed by this study's own solution of Komsa and Pasquarello's model, with the layers' calculated optical permittivities. That leaves a lone hole at its nearest interface, with the thick layer on each side going on for ever, and with any layer of under 8.5 Å between them as it is. No layer has free carriers. Each binding energy is calculated as a difference from the same line in a gas, and put on an absolute scale by the measured O 1s at 539.9 eV in H₂O (as given in Huang, J. Chem. Theory Comput., 20, 7990, 2024). A shift uses no measured value. The valence edge of orthorhombic HfO₂ is its bulk's, at the layer's middle in the clean stack, in each functional's own bands, and a crystal's includes spin–orbit coupling. Its distance from this cell's last filled level is our DFT code's, with r²SCAN's for PBEsol. A measurement from the Fermi level is higher by that level's height over the edge. Against measurements, this study's HSE06 values (r²SCAN's at metals) were off on average by 0.32 eV (28.4%) in 55 shifts of atoms at interfaces or defects (with the right sign in 50 of the 51 of 0.3 eV or more), 0.33 eV (12.1%) in 16 shifts between layers (with the right sign in 16 of the 16 of 0.3 eV or more) and 0.42 eV (42% of a typical shift of 1 eV) in 38 lines counted from another element's or from a metal's Fermi level. Our marks are 25% with nine right signs in ten for each of the first two groups, and 0.5 eV for the third. By those, the first misses. Without GeO₂'s values, whose miss led us to change Ge's PAW file, the first group was 0.29 eV (26.6%) off, and the first misses. 49 more measured values have no calculated one. A measured peak's assignment to a bonding is itself often inferred, and some were measured on another shell, as Ga's and Ge's 3d. Of the shifts in the first two groups, O's 12 were 0.50 eV (32.1%) off. As a test of the frozen core, HSE06's shifts between gas molecules were set against all-electron ΔSCF in PySCF: O 1s was, on average over 15 shifts, 0.02 eV (1%) off. Each value is one atom's, in one small model, and atoms of one bonding differ by a few tenths of an eV in a glass. The core is frozen but for the hole."}, {"for": ["O203 in a stack of amorphous HfO₂ on amorphous Al₂O₃, 1.9 Å into the amorphous Al₂O₃ from interface 2", "O81 in a stack of amorphous HfO₂ on amorphous Al₂O₃, 1.3 Å into the amorphous Al₂O₃ from interface 1"], "about": "XPS binding energies by ΔSCF in VASP 6.6.1, with plane waves to 420 eV and PAW potentials, in the screened hybrid HSE06, the meta-GGA r²SCAN and the GGA PBEsol, each self-consistent. A binding energy is the total energy with one core electron taken from one atom, less the ground state's, with the atoms held. The valence electrons relax about the hole. The hole is spherical and has no spin, and the other core electrons are frozen, so there are no multiplets, spin–orbit splittings, satellites or widths. The structures were relaxed beforehand in our DFT code's HSE06. The runs have the one k-point (¼, ¼, ¼). The electron leaves the cell, and the hole's periodic images are removed by this study's own solution of Komsa and Pasquarello's model, with the layers' calculated optical permittivities. That leaves a lone hole at its nearest interface, with the thick layer on each side going on for ever, and with any layer of under 8.5 Å between them as it is. No layer has free carriers. Each binding energy is calculated as a difference from the same line in a gas, and put on an absolute scale by the measured O 1s at 539.9 eV in H₂O (as given in Huang, J. Chem. Theory Comput., 20, 7990, 2024). A shift uses no measured value. The valence edge of amorphous HfO₂ is its bulk's, at the layer's middle in the clean stack, in each functional's own bands, and a crystal's includes spin–orbit coupling. Its distance from this cell's last filled level is our DFT code's, with r²SCAN's for PBEsol. A measurement from the Fermi level is higher by that level's height over the edge. Against measurements, this study's HSE06 values (r²SCAN's at metals) were off on average by 0.32 eV (28.4%) in 55 shifts of atoms at interfaces or defects (with the right sign in 50 of the 51 of 0.3 eV or more), 0.33 eV (12.1%) in 16 shifts between layers (with the right sign in 16 of the 16 of 0.3 eV or more) and 0.42 eV (42% of a typical shift of 1 eV) in 38 lines counted from another element's or from a metal's Fermi level. Our marks are 25% with nine right signs in ten for each of the first two groups, and 0.5 eV for the third. By those, the first misses. Without GeO₂'s values, whose miss led us to change Ge's PAW file, the first group was 0.29 eV (26.6%) off, and the first misses. 49 more measured values have no calculated one. A measured peak's assignment to a bonding is itself often inferred, and some were measured on another shell, as Ga's and Ge's 3d. Of the shifts in the first two groups, O's 12 were 0.50 eV (32.1%) off. As a test of the frozen core, HSE06's shifts between gas molecules were set against all-electron ΔSCF in PySCF: O 1s was, on average over 15 shifts, 0.02 eV (1%) off. Each value is one atom's, in one small model, and atoms of one bonding differ by a few tenths of an eV in a glass. The core is frozen but for the hole."}], "members": [{"member": "O140 in a stack of orthorhombic HfO₂(100) on amorphous Al₂O₃, 0.8 Å into the amorphous Al₂O₃ from interface 1", "HSE06": 0.1, "r²SCAN": 0.07, "PBEsol": 0.08}, {"member": "O203 in a stack of amorphous HfO₂ on amorphous Al₂O₃, 1.9 Å into the amorphous Al₂O₃ from interface 2", "HSE06": 0.49, "r²SCAN": 0.44, "PBEsol": 0.45}, {"member": "O81 in a stack of amorphous HfO₂ on amorphous Al₂O₃, 1.3 Å into the amorphous Al₂O₃ from interface 1", "HSE06": 0.05, "r²SCAN": 0.02, "PBEsol": 0.05}], "agreement": {"margin": 0.1, "all methods": {"on_each_member's_sign": {"agree": 1, "disagree": 0, "too_close_to_tell": 2}, "on_each_pair's_order": {"agree": 2, "disagree": 0, "too_close_to_tell": 1}}, "r²SCAN against HSE06": {"on_each_member's_sign": {"agree": 1, "disagree": 0, "too_close_to_tell": 2}, "on_each_pair's_order": {"agree": 2, "disagree": 0, "too_close_to_tell": 1}, "mean_difference": -0.0367, "mean_absolute_difference_as_percent_of_the_mean_size": 17.2, "mean_absolute_difference_in_changes_between_members_as_percent_of_their_mean_size": 4.5}, "PBEsol against HSE06": {"on_each_member's_sign": {"agree": 1, "disagree": 0, "too_close_to_tell": 2}, "on_each_pair's_order": {"agree": 2, "disagree": 0, "too_close_to_tell": 1}, "mean_difference": -0.02, "mean_absolute_difference_as_percent_of_the_mean_size": 9.4, "mean_absolute_difference_in_changes_between_members_as_percent_of_their_mean_size": 9.1}}}]}